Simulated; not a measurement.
{"step": "Ru(C6H6)(chd)* → Ru(cyclo[CH2CHCHCHCHCH])(C6H6)* + H*", "abbreviations": {"chd": "1,3-cyclohexadiene, C6H8", "C6H6": "benzene, C6H6"}, "face": "RuAl(100)", "about": "Part of a network of reactions for the thermal atomic layer deposition of RuAl on itself. The slab was cut from the crystal at rev-vdW-DF2's lattice (a = 2.993 Å), and is 8.8 Å thick, with its lowest 57% of atoms held and Al outermost. In rev-vdW-DF2 it had the lowest surface energy of 8 endings of 5 low-index faces that aren't polar, each in its smallest cell, at chemical potentials midway between those of the film's equilibria with its two neighbouring solids. In rev-vdW-DF2's tests of this slab with Cl, CO and an adatom, a finer k-mesh than the energies' moved an energy of adsorption by up to 0.02 eV (0.9%), a wider cell (where the site was the same) by 0.02 eV (0.9%), and more held layers by 0.02 eV (1.2%), where the percentages are of those energies' mean size.", "method": "Plane-wave PAW DFT in our DFT code. rev-vdW-DF2 made the structures and vibrations, from starts that learned potentials proposed, and r²SCAN+rVV10, optB88-vdW and RPBE are single points on those structures. optB88-vdW is close kin to rev-vdW-DF2, so their agreement shows little, and RPBE has no dispersion, so it binds large fragments too weakly. A star marks what is adsorbed. Each fragment is alone in its cell on a clean face, where a film that grows is crowded and rough. Energies are electronic, with no zero-point energy unless they say so. The slab is Al72Ru54, with its lowest 72 atoms held, in a cell of 1.61 nm² by 30 Å, with a dipole correction. Its k-mesh is 2×2 shifted for structures and 3×3 for energies, which are extrapolated from a Gaussian smearing of 0.2 eV. Each energy had a search for lower electronic states. rev-vdW-DF2's also tested for a magnet, and the other methods have spin only where it found one. Wavenumbers are with the slab held still, so by the reduced mass the stretch of a bond to one of its atoms is too low, by up to about half where that atom is much the lighter. Reactants and products are each at their lowest found, and apart, from runs that aren't among those timed here. For a metal complex that any cycle doses, a whole silane, H2, O2, O3 and N2O, that is only among the forms in which it lands from the gas. Free molecules and solids were relaxed in rev-vdW-DF2 too, in cells and meshes of their own, and each method has one cutoff for them and the slab. Atoms count as bonded within 1.22 times the sum of their covalent radii plus 0.1 Å, and hollows of different stacking aren't told apart.", "search": "The learned potential PET-MAD began 18 scans and 40 guesses with the bonds half made, and refined the lowest, which it also tried at 24 other places. Another learned potential climbed from 32 copies of the lowest tops. DFT tried 3 of the lowest paths, and a lower one may exist. Moves between sites and conformers are taken to be faster than the step. One calculator jumped between all these structures, which is the likely cause of any warning on its trajectory's energy.", "known_errors": ["Against 15 barriers of small molecules on Ru, Rh, Ir and NiAl, derived from measurements (three are those of functionals that match molecular beams, one of them RPBE), the mean absolute error was 0.41 eV (46% of the mean size) in rev-vdW-DF2, 0.50 (55%) in r²SCAN+rVV10, 0.35 (39%) in optB88-vdW and 0.16 (18%) in RPBE. On average rev-vdW-DF2 put the 7 from the gas 0.56 eV (77%) too low, the 5 splittings on the surface 0.29 eV (31%) too low and the 3 recombinations 0.28 eV (22%) too high. In rev-vdW-DF2, 29 differences between them of over 0.2 eV (0.87 on average) were 58% off, and 86% had the right sign. So rev-vdW-DF2 missed our pass mark (0.2 eV and 25%, with differences under 50% off and 85% right in sign). RPBE met it. Trends between faces are barely tested. No measured case had a halogen, a precursor or a large ligand, or was on Mo or a silicide.", "In all 26 whole reactions that were checked against tabulated enthalpies (of metal halides, carbonyls and RuO₄), all four methods put the way from the gaseous precursor to the film too far uphill, by a mean 1.6 to 1.9 eV a molecule (47% to 57% of the mean size). Their spread doesn't show this error, and how it's shared among the steps is unknown.", "A random 162 steps were searched again on PET-MAD alone, about three times as hard and from another seed. In rev-vdW-DF2 its top was over 0.1 eV lower (about 14% of a typical barrier) in 24, and that much higher in 11. Only 10 of the lower ones were converged saddles that lead to the products, and those were at most 0.5 eV lower.", "As a test of the program alone, VASP made r²SCAN+rVV10 single points on the same structures for 1099 steps of smaller fragments without spin. Its barriers differed from our DFT code's by a mean 0.004 eV (0.6% of their mean size), and by at most 0.03."], "outcome": "The top is a saddle that was converged on DFT's forces, with a negative curvature along its mode. DFT relaxations from its two sides gave the structures before and after it. Those could stop at 0.05 eV/Å, so either may be a shelf and no true minimum.", "top_above_the_reactants_eV": {"rev-vdW-DF2": 0.76, "r²SCAN+rVV10": 0.98, "optB88-vdW": 0.8, "RPBE": 1.12, "range": "0.36 eV, 39% of their mean size (0.22 eV without RPBE)"}, "top_above_the_free_molecule_eV": {"rev-vdW-DF2": 0.12, "r²SCAN+rVV10": 0.3, "optB88-vdW": 0.05, "RPBE": 1.33, "range": "1.28 eV, 284% of their mean size (0.25 eV without RPBE)", "signs": "agree"}, "reaction_energy_eV": {"rev-vdW-DF2": -1.12, "r²SCAN+rVV10": -0.7, "optB88-vdW": -1.29, "RPBE": -0.47, "range": "0.82 eV, 92% of their mean size (0.59 eV without RPBE)", "signs": "agree"}, "rates": {"about": "By transition-state theory, at kT/h over the highest in free energy of the top and the two sides, with no tunnelling, diffusion or count of equivalent paths. Where two fragments meet, a constant is per site, and is to be multiplied by both coverages. The adsorbate's atoms vibrate harmonically on a rigid slab, with imaginary modes and those under 50 cm⁻¹ raised to that, which understates the entropy of what is loosely bound.", "°C": [200, 300, 400], "forward": {"rev-vdW-DF2_zero_point_change_to_the_top_eV": -0.19, "rev-vdW-DF2_prefactor_over_the_top_at_300_°C_per_s": "2.7e+11", "log10_rate_constant_per_s": {"rev-vdW-DF2": [5.3, 6.4, 7.2], "r²SCAN+rVV10": [2.9, 4.5, 5.5], "optB88-vdW": [4.9, 6.1, 6.9], "RPBE": [1.4, 3.2, 4.5], "range": [3.9, 3.2, 2.7], "range_without_RPBE": [2.4, 1.9, 1.7]}}, "backward": {"rev-vdW-DF2_zero_point_change_to_the_top_eV": 0.03, "rev-vdW-DF2_prefactor_over_the_top_at_300_°C_per_s": "5.7e+11", "log10_rate_constant_per_s": {"rev-vdW-DF2": [-8.5, -5.0, -2.6], "r²SCAN+rVV10": [-6.5, -3.3, -1.1], "optB88-vdW": [-10.8, -6.9, -4.2], "RPBE": [-5.5, -2.5, -0.5], "range": [5.3, 4.4, 3.7], "range_without_RPBE": [4.3, 3.6, 3.1]}}, "from_the_gas": {"about": "Of an ideal gas that is trapped at every collision, and then either leaves or takes this step, on 15 sites a nm².", "collisions_per_site_and_s_at_10_Pa": [5000.0, 4600.0, 4200.0], "log10_chance_per_collision": {"rev-vdW-DF2": [-5.8, -5.7, -5.6], "r²SCAN+rVV10": [-7.7, -7.3, -7.0], "optB88-vdW": [-5.0, -5.0, -5.0], "RPBE": [-18.7, -16.4, -14.7], "range": [13.7, 11.4, 9.7], "range_without_RPBE": [2.7, 2.3, 2.0]}}}, "in_rev-vdW-DF2": {"apart": {"Ru(C6H6)(chd)*": "no bond to the slab", "Ru(cyclo[CH2CHCHCHCHCH])(C6H6)*": "Ru to 4 Al and 1 Ru; C to 1 Al (×3)", "H*": "H to 1 Al"}, "along_the_path": {"before": {"eV_against_the_top_on_the_structures_mesh": -0.58, "parting_C8–H9_Å": 1.1, "bonded": "C to 1 Al (×4)"}, "top": {"eV_against_the_top_on_the_structures_mesh": 0.0, "parting_C8–H9_Å": 1.58, "bonded": "C to 1 Al (×2)"}, "after": {"eV_against_the_top_on_the_structures_mesh": -0.38, "parting_C8–H9_Å": 2.52, "bonded": "C to 1 Al (×2)"}}, "at_the_top": {"bonds_to_the_slab_Å": {"C16–Al(s)": [2.07], "C26–Al(s)": [2.08]}, "own_bonds_Å": {"Ru1–C2": 2.2, "Ru1–C4": 2.23, "C2–C4": 1.43, "Ru1–C6": 2.18, "C4–C6": 1.43, "Ru1–C8": 2.25, "C6–C8": 1.44, "Ru1–H9": 1.67, "C8–C11": 1.52, "Ru1–C14": 2.25, "C2–C14": 1.42, "C11–C14": 1.52, "Ru1–C18": 2.22, "C16–C18": 1.5, "Ru1–C20": 2.12, "C18–C20": 1.45, "Ru1–C22": 2.14, "C20–C22": 1.46, "Ru1–C24": 2.26, "C22–C24": 1.45, "C16–C26": 1.54, "C24–C26": 1.49}, "bader_charge_e": -1.51, "bader_charges_e": {"Ru1": 0.63, "C2": -0.09, "C4": -0.09, "C6": -0.1, "C8": -0.05, "C11": 0.09, "C14": -0.1, "C16": -0.53, "C18": -0.11, "C20": -0.29, "C22": -0.28, "C24": -0.11, "C26": -0.52}, "work_function_eV": {"clean": 3.39, "with_it": 3.22}, "largest_move_of_a_slab_atom_Å": 0.24, "wavenumbers_cm-1": "709i 32 36 60 79 84 91 136 183 188 280 298 333 354 364 384 444 463 475 512 553 563 567 580 591 607 760 772 778 796 810 820 844 864 869 872 880 888 911 918 932 937 973 986 1001 1028 1030 1057 1066 1076 1110 1111 1116 1164 1188 1257 1278 1293 1298 1333 1353 1365 1370 1398 1430 1433 1466 1844 2864 2891 2913 2993 2996 3001 3010 3018 3040 3056 3071 3072 3096", "structure_Å": "Ru1 0.00 0.00 4.44; C2 -0.59 1.59 5.85; H3 -0.85 2.58 5.48; C4 -1.60 0.57 5.89; H5 -2.64 0.80 5.66; C6 -1.18 -0.77 6.11; H7 -1.90 -1.59 6.00; C8 0.20 -1.04 6.44; H9 1.08 -1.08 5.13; H10 0.45 -2.07 6.68; C11 0.98 0.08 7.11; H12 2.04 -0.17 7.14; H13 0.64 0.28 8.15; C14 0.75 1.24 6.16; H15 1.52 2.01 6.05; C16 1.94 -0.89 2.18; H17 2.83 -1.25 2.73; C18 1.46 0.38 2.81; H19 2.23 1.12 3.03; C20 0.14 0.92 2.53; H21 -0.11 1.99 2.54; C22 -0.91 -0.10 2.51; H23 -1.97 0.18 2.54; C24 -0.43 -1.45 2.76; H25 -1.21 -2.19 2.96; C26 0.84 -1.97 2.18; H27 1.16 -2.86 2.75; Al(s) 2.54 -0.56 0.23; Al(s) 0.52 -2.58 0.22"}}, "notes": ["Ru(C6H6)(chd)* is taken as it lands from the gas, with no full bond from its Ru to the slab. A form with one may be much lower, and may be the one in which it lands on another face.", "Whatever has over nine atoms other than H is in a wider cell than the rest. Each energy is taken against its own cell's clean slab.", "In RPBE the reactant lies above the free molecule at this structure, so that method's rates here mean little."], "run_times": ["a search for a fragment's poses with the learned potential PET-MAD (153 atoms): 1,210 s on 16 vCPUs (AMD EPYC).", "a search for a step's saddles with the learned potential PET-MAD (153 atoms): 4,520 s on 16 vCPUs (AMD EPYC).", "rev-vdW-DF2 search for a saddle and its ends in our DFT code, with the learned potential PET-MAD choosing the steps, 2 runs (153 atoms): 1,683 to 2,445 s each on 16 vCPUs (AMD EPYC).", "rev-vdW-DF2 relaxation of a slab in our DFT code (126 atoms): 84 s on 16 vCPUs (AMD EPYC).", "rev-vdW-DF2 single point on a slab in our DFT code, with a search for lower electronic states, 3 runs (126 to 153 atoms): 59 to 556 s each on 16 vCPUs (AMD EPYC).", "r²SCAN+rVV10 single point on a slab in our DFT code, with a search for lower electronic states, 2 runs (126 to 153 atoms): 273 to 313 s each on 16 vCPUs (AMD EPYC).", "optB88-vdW single point on a slab in our DFT code, with a search for lower electronic states, 2 runs (126 to 153 atoms): 100 to 111 s each on 16 vCPUs (AMD EPYC).", "RPBE single point on a slab in our DFT code, with a search for lower electronic states, 2 runs (126 to 153 atoms): 68 to 112 s each on 16 vCPUs (AMD EPYC).", "searches for saddles and their ends with a learned potential, and not DFT (153 atoms): 30 s on one shared H100.", "rev-vdW-DF2 force constants of an adsorbate by finite differences in our DFT code, 5 runs (153 atoms): 1,087 to 1,638 s each on 16 vCPUs (AMD EPYC)."]}